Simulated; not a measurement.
{"formula": "MnFe2", "space_group": "Cmcm", "property": "magnetic moments under pressure", "method": {"name": "r²SCAN, from cells of slightly less and more volume with the shape and atoms relaxed, at 0 K", "program": "dft", "known_error": "In our tests of r²SCAN on three strongly magnetic metals, the net moment's fall with pressure was within 12% of the measured one in two of them, but three times too small in YFe₂, and in 29 crystals whose d ln m/d ln V was 1 or more, another meta-GGA found no magnetic order in half, and typically differed by a factor of two in the rest."}, "notes": ["r²SCAN can give V, Cr or Mn moments that are too large, or that the real metal lacks, and may then make it far too soft. In one test, on ten metals in which a third or more of the atoms were of those elements and had at least 1 μB, three bulk moduli were 24 to 43% below the measured ones, and the rest within 18%.", "The remaining notes are on the crystal's structure and ground state.", "r²SCAN puts the magnetic metals Cr, Fe and Co too low in energy beside many of their compounds, so one that has been made can seem unstable, most of all where that element is among its competing phases.", "r²SCAN can give a metal moments that are too large, or that the real one lacks, and can choose the wrong order.", "r²SCAN's large moments on Mn made several metals' volumes over 5% too large in our tests."], "caution": "Some of these results are doubtful; see the notes after them.", "structure": {"cell": {"a": 2.521, "b": 14.398, "c": 4.323}, "sites": [["Mn", "4c", 0, 0.1174, 0.25], ["Fe", "4c", 0, 0.4533, 0.25], ["Fe", "4c", 0, 0.7871, 0.25]], "relaxed_in": "r²SCAN", "starting_structure": "a calculated one from the Alexandria database"}, "values": {"log_moment_slope_with_log_volume": 0.48, "hydrostatic_bulk_modulus_GPa": 129}, "ground_state": {"method": "r²SCAN", "program": "dft", "energy_above_hull_meV_per_atom": 161, "magnetic_order": "ferromagnetic", "kind_of_order_is_decided_in_this_method": false}, "notes_on_the_results": {"notes": ["With 2% less and more volume (steps of 0.02 in ln V), and the shape and atoms relaxed, in the same magnetic order, the pressure changes by +2.72 and −2.44 GPa, which is a bulk modulus of 129 GPa. Each 1% of volume changes a by 0.34%, b by 0.37% and c by 0.29%.", "The integral of the spin density's size, which is 3.34 μB per atom, changes by −0.95% when squeezed and by +0.97% when stretched, so d ln m/d ln V is 0.48. The net moment changes by −0.078 and +0.080 μB per formula unit.", "Its elastic constants didn't settle whether the structure is mechanically stable, and these results are for it with its symmetry kept.", "The remaining notes are on the crystal's structure and ground state.", "The search of magnetic orders also led to another form, with space group Cmcm and 13.04 Å³ per atom, which is 10 meV per atom lower, and which the energy above the hull doesn't count.", "The magnetic order is undecided, since the lowest states are too close to rank with confidence."]}, "run_times": {"this_property": ["r²SCAN relaxation in a fixed cell, 8 runs (6 atoms, 1,120 k-points, spin-polarised): from 13 s to 26 s (both of those: 1 step) on 16 vCPUs, summing to 2.7 min."]}}